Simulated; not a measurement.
{"formula": "TlPaBr6", "space_group": "C2/m", "property": "effective masses", "method": {"name": "r²SCAN+rVV10 without spin–orbit coupling or phonons, as the bare bands' conductivity masses, averaged over each edge's carriers at 300 K", "program": "The DFT code and BoltzTraP2 26.3.1"}, "notes": ["A carrier's mass is the harmonic mean over directions.", "The distance to the next band is the least at one k-point, among the states within 0.1 eV of the edge.", "A density-of-states mass gives the effective density of states at 300 K, and can lie under the conductivity mass where a band isn't parabolic.", "Values are capped at 50 mₑ. A heavier mass is only rough, and the interpolation's noise can make it far too light.", "In reality an actinide's 5f bands are much changed by spin–orbit coupling and by correlation, which are left out, so the figures for any edge that is made of them are only a rough guide.", "Coordinates of k are in the reciprocal axes of the conventional cell.", "The remaining notes are on the crystal's structure and ground state.", "Few compounds of Pa have been made, so a missing competing phase is likelier than usual.", "Where empty 5f levels set the gap, that in r²SCAN+rVV10 can be far narrower than a hybrid functional's, and we haven't tested it against measurement.", "With spin–orbit coupling a gap in r²SCAN+rVV10 is usually too narrow, so it needn't be nearer the real one than the gap without."], "caution": "Some of these results are doubtful; see the notes after them.", "values": {"electron_mass_mₑ": "over 50", "electron_masses_by_direction_mₑ": {"at 16° from [101]": "over 50", "at 7° from [10−1]": "over 50", "along b": "over 50"}, "electron_mass_within_layers_mₑ": "over 50", "electron_density_of_states_mass_mₑ": 33, "effective_density_of_conduction_states_at_300_K_per_cm3": 4.7e+21, "conduction_bottom_at": "zone-boundary point k = (0.5, 0.5, −0.5)", "distance_to_the_next_conduction_band_eV": 0.12, "hole_mass_mₑ": 2.4, "hole_masses_by_direction_mₑ": {"along b": 1.2, "at 4° from the normal to the bc plane": 3.0, "at 4° from c": 11}, "hole_mass_within_layers_mₑ": 4.7, "hole_density_of_states_mass_mₑ": 3.7, "effective_density_of_valence_states_at_300_K_per_cm3": 1.8e+20, "valence_top_at": "zone-boundary point k = (0, 0, 0.5)", "distance_to_the_next_valence_band_eV": 0.06}, "structure": {"cell": {"a": 7.941, "b": 11.09, "c": 6.864, "beta": 104.37}, "sites": [["Tl", "2a", 0, 0, 0], ["Pa", "2d", 0, 0.5, 0.5], ["Br", "4i", 0.2228, 0, 0.6603], ["Br", "8j", 0.1561, 0.3286, 0.7654]], "relaxed_in": "r²SCAN+rVV10", "starting_structure": "a calculated one from the Alexandria database"}, "ground_state": {"method": "r²SCAN+rVV10", "program": "dft", "energy_above_hull_meV_per_atom": 0, "magnetic_order": "none"}, "notes_on_the_results": {"notes": ["Electrons, whose edge lies at the zone-boundary point k = (0.5, 0.5, −0.5): 240 mₑ at 16° from [101], 620 at 7° from [10−1] and 920 along b, with a harmonic mean of 440. Within the layers the mass runs from 240 mₑ at 16° from [101] to 620 at 7° from [10−1], with a harmonic mean of 340. Their density-of-states mass, with all bands and valleys, is 32.7 mₑ. At the edge's own wavevector, the next band lies 0.27 eV higher. Among the states within 0.1 eV of the edge, that vertical distance falls to about 0.12 eV.", "HSE06 puts the conduction bottom at Γ, so the electrons' masses may differ from these.", "With spin–orbit coupling the conduction bottom is at Γ, so the electrons' masses may differ from these.", "The remaining notes are on the crystal's structure and ground state.", "The crystal's relaxation moved far from the starting structure."], "on_the_method": {"known_error": "We have no test on bands as narrow as its electrons', whose masses depend strongly on the functional, and whose real carriers often hop as small polarons."}}, "run_times": {"this_property": ["r²SCAN+rVV10 single point with band energies, 5 runs (8 atoms, 36 k-points): from 7 s (bands at 60 k-points) to 20 s (bands at 320 k-points) on 16 vCPUs (Intel Xeon), summing to 67 s.", "r²SCAN+rVV10 single point with band energies (8 atoms, 36 k-points, bands at 1 k-point): 10 s on 4 vCPUs (Intel Xeon).", "BoltzTraP2, band interpolation and Boltzmann transport (8 atoms, 9 bands, 570 irreducible k-points): 9 s on 4 vCPUs (AMD EPYC).", "Together these used 19 vCPU-minutes."]}}